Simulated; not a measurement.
{"formula": "CrP4", "space_group": "C2/c", "property": "sound speeds, the Debye temperature, and rough estimates of the thermal conductivity", "method": {"name": "Christoffel's equation for sound, starting from the crystal as relaxed in r²SCAN+D3", "program": "dft", "run_in": "r²SCAN+D3", "by_quantity": ["Debye temperature, longitudinal speed of sound, transverse speed of sound: r²SCAN+D3, from the elastic constants"], "in_general": "The elastic constants, from strained cells in the ground state's own method, give the speeds and the Debye temperature. Cahill's model gives the conductivity of a glass, and Slack's formula a rough one for the crystal, with no scattering calculated and the anharmonicity guessed from Poisson's ratio. In our test on 51 measured crystals, with r²SCAN's elastic constants, Slack's was typically off by a factor of 2.6, either way. The ground state's own program gives the stresses. Our own scripts fit the elastic constants to them, and apply the published formulas."}, "values": {"longitudinal_sound_speed_of_a_polycrystal_in_km/s": 7.34, "shear_sound_speed_of_a_polycrystal_in_km/s": 4.61, "Debye_mean_of_the_sound_speeds_in_km/s": 4.85, "highest_sound_speed_in_any_direction_in_km/s": 9.43, "lowest_sound_speed_in_any_direction_in_km/s": 2.65, "acoustic_impedance_of_a_polycrystal_in_MRayl": 28.3, "Debye_temperature_from_the_elastic_constants_in_K": 584, "least_lattice_thermal_conductivity_at_300_K_by_Cahill's_model_in_W/(m_K)": 1.21, "lattice_thermal_conductivity_at_300_K_by_Slack's_formula_in_W/(m_K)": 29.2}, "structure": {"cell": {"a": 5.163, "b": 10.767, "c": 5.841, "beta": 110.94}, "sites": [["Cr", "4e", 0, 0.0677, 0.25], ["P", "8f", 0.2268, 0.2751, 0.8106], ["P", "8f", 0.227, 0.4149, 0.3199]], "relaxed_in": "r²SCAN+D3", "starting_structure": "a calculated one from the Materials Project"}, "notes_on_the_results": {"notes": ["Sound, from the elastic constants by the DFT code's r²SCAN+D3: in a polycrystal 7.34 km/s lengthwise and 4.61 in shear, from a bulk modulus of 98.3 GPa, a shear modulus of 82.0 GPa and a density of 3.85 g/cm³. Its acoustic impedance is 28.3 MRayl.", "The three waves' speeds in km/s are 9.08, 6.22 and 4.49 along a; 8.36, 6.29 and 2.65 along b; 6.46, 4.98 and 2.89 along c. Over all directions they range from 2.65 to 9.43.", "Debye temperature: 584 K, from a mean speed of 4.85 km/s, which is over the single crystal's directions and weights the slowest waves most.", "Cahill's model gives 1.21 W/(m K) at 300 K for the conductivity that its lattice would have as a glass, which is roughly the least that it could have.", "Slack's formula gives 29 W/(m K) at 300 K, for 10 atoms in the primitive cell and a Grüneisen parameter of 1.19, which is only guessed from Poisson's ratio, 0.17. No scattering of phonons was calculated."]}, "run_times": {"this_calculation": ["r²SCAN+D3 relaxation in a fixed cell for the elastic constants, 9 runs (20 atoms, 660 k-points, spin-polarised): from 2.1 min (2 steps) to 11 min (5 steps) on 16 vCPUs, summing to 53 min."]}}